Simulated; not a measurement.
{"formula": "Ir3Zn", "space_group": "Imm2", "property": "relaxed structure and formation energy", "method": {"name": "r²SCAN", "program": "dft", "known_error": "On alloys and other crystals with few anions or none in our tests, it missed measured formation enthalpies by 0.05 eV per atom and volumes by 1.5% on average. Its competing phases and elements may have used one too. Put on one zero, their energies agreed within 0.13 meV per atom in nine of ten, but about one magnetic run in fifty ended in another state."}, "notes": ["A learned potential took the relaxation's first steps, and DFT finished it. No distortion of lower symmetry was looked for, except any that an order of spins or orbitals brings, so the crystal may be unstable against one.", "The values with spin–orbit coupling rest on a further run, with no atom moved. All the others leave it out.", "The hull is built from a list of measured and predicted phases of these elements, in the same method. Most of those were relaxed by a learned potential and then loosely by DFT, which in a few left the potential's cell as it was.", "In our tests the cohesive energies of 22 transition metals missed by 0.4 eV per atom on average, and a compound carries its elements' errors in proportion.", "The states at the Fermi level are averaged over about 0.1 eV.", "A label such as Ir1 counts that element's sites, in the structure's order.", "The formation energy is relative to fcc Ir and hcp Zn."], "caution": "Some of these results are doubtful; see the notes after them.", "values": {"formation_energy_eV_per_atom": -0.122, "energy_above_hull_meV_per_atom": 0, "cohesive_energy_eV_per_atom": 5.83, "band_gap_eV": 0.0, "states_at_fermi_level_per_eV_per_atom": 0.44, "unenhanced_sommerfeld_coefficient_mJ_per_K2_per_mol_of_atoms": 1.04, "density_g_per_cm3": 18.99, "volume_Å3_per_atom": 14.03, "magnetic_order": "none", "formation_energy_with_spin_orbit_eV_per_atom": -0.117, "band_gap_with_spin_orbit_eV": 0.0, "states_at_fermi_level_with_spin_orbit_per_eV_per_atom": 0.49, "dimensions_of_bonding": 3, "is_polar": true, "nearest_neighbours_Å": {"Ir–Zn": 2.63, "Ir–Ir": 2.66}, "neighbours": {"Ir1": "8 Ir (2 at 2.66, 4 at 2.69 and 2 at 2.73 Å) and 4 Zn (2 at 2.67 and 2 at 2.78 Å) [anticuboctahedron]", "Ir2": "3 Zn (1 at 2.63 and 2 at 2.74 Å) and 9 Ir at 2.66 to 2.73 Å [anticuboctahedron]", "Zn": "10 Ir at 2.63 to 2.78 Å and 2 Zn at 2.73 Å [anticuboctahedron]"}, "lowest_mixture_of_other_formulas": [{"formula": "IrZn", "space_group": "C2/m", "share_of_atoms": 0.5, "formation_energy_eV_per_atom": -0.24, "structure_is_from": "OQMD"}, {"formula": "Ir", "share_of_atoms": 0.5}], "energy_above_that_mixture_meV_per_atom": -2}, "structure": {"cell": {"a": 2.731, "b": 8.726, "c": 4.711}, "sites": [["Ir", "2a", 0, 0, 0], ["Ir", "4d", 0, 0.255, 0.3112], ["Zn", "2b", 0, 0.5, 0.9861]], "relaxed_in": "r²SCAN", "before_relaxation": {"source": "a calculated one, made by putting other elements into a structure from the Materials Project or the Crystallography Open Database and relaxing it with the learned potential PET-OMat", "space_group": "Imm2", "cell": {"a": 2.759, "b": 8.831, "c": 4.734}, "sites": [["Ir", "2a", 0, 0, 0], ["Ir", "4d", 0, 0.2574, 0.3126], ["Zn", "2b", 0, 0.5, 0.9836]]}}, "notes_on_the_results": {"notes": ["Learned potentials relaxed some other structures of this formula and put them higher, and DFT didn't calculate them, so one may still be lower. The nearest is in space group I4/mmm, and is estimated to lie about 50 meV per atom higher.", "The relaxed crystal is itself among the listed phases, one from OQMD.", "No lower state came from starting with parallel spins."]}, "run_times": {"relaxation_and_ground_state": ["The learned potential PET-MAD, first guess at the structure, which DFT may not use (4 atoms): 13 s on 4 vCPUs (AMD EPYC).", "r²SCAN single point, 4 runs (4 atoms): from 7 s to 11 s (both of those: 540 k-points, spin-polarised, light settings) on 4 vCPUs, summing to 34 s.", "r²SCAN relaxation, 2 runs (4 atoms): 20 s (768 k-points, 6 steps) and 37 s (3,888 k-points, 5 steps) on 4 vCPUs (Intel Xeon 6975P-C).", "r²SCAN single point with band energies (4 atoms, 784 k-points, bands at 588 k-points): 30 s on 4 vCPUs (Intel Xeon 6975P-C).", "r²SCAN single point with density of states (4 atoms, 3,087 k-points): 59 s on 4 vCPUs (Intel Xeon Platinum 8259CL).", "r²SCAN+SOC single point with density of states (4 atoms, 3,087 k-points): 4 s on one H100 GPU.", "Together these used 13 vCPU-minutes and 4 s of an H100."]}}